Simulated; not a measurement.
{"film": "amorphous Ga–Zn oxide (Ga:Zn = 2:1)", "defect": "one H in an oxygen vacancy", "series": "Single H atoms in oxygen vacancies in amorphous Ga–Zn oxide (Ga:Zn = 2:1), from site to site", "method": "Plane-wave PAW DFT in our DFT code, at the one k-point (¼, ¼, ¼) and at the film's own fixed lattice. r²SCAN found the structures, with the middle of a smooth cutoff at 330 eV in the searches and then at 540 eV. HSE06, DD-PBE0 and HISS are single points at those structures, at 510 eV. DD-PBE0 has 1/ε∞ = 0.313 of exact exchange, by the film's calculated ε∞, and HISS is a double range-separated hybrid. An even number of electrons was relaxed without spin, and then tested for a lower magnetic state in r²SCAN, but in the hybrids only at saddles with a narrow gap. \"HSE06, relaxed\" is no single point, but has each structure converged again in HSE06. At each charge DFT relaxed starting structures about the site, and for a full shell that stayed there a learned potential proposed more. The lowest form at the site was taken, which needn't be the lowest in the cell. Where hops were searched, it then settled, step by step, into any lower minimum that it reaches with its electrons kept, either over less than 0.2 eV or, if that minimum is no hop away, by a way no higher than its lowest hop. Values are for the settled form unless they say otherwise. Only forms with the H on metal were searched, and a hydroxyl beside trapped electrons may lie lower. Further electrons count as the defect's if a metal within 4.2 Å of the H has a good share of them, so their trap may be a new bond beside it. Some starts at −1 moved metals or an O by 1 to 3 Å to make room for one, and how fast such a form arises is unknown. The learned potential followed up only the first round of those starts, and only where that gave a new or lower form. A formation energy has the Fermi level at the conduction edge, counts O from ½O₂ and H from ½H₂ at rest, and has Kumagai and Oba's correction for a charge's images. A level (q/q′) is the Fermi level at which those charges tie. Levels are counted from the same method's conduction edge in the perfect cell, with its atoms at rest, so a negative one is in the gap and a positive one in the band. That edge is at Γ, from a 2×2×2 mesh. Electrons that spread over more than a quarter of the atoms are the band's, and give no value. Atoms' shares and charges, lengths and harmonic wavenumbers are r²SCAN's. A free energy adds the ideal gas and three modes for each atom that comes or goes, and no other change in the film's vibrations or edges. To see whether the glass itself had relaxed, each full shell's form was undone, with any missing O put back in the best of up to 25 holes. A form one hop away wasn't, and may include such a gain. It's the end of one of the lowest few hops, and others may end lower. In, Ga and Zn count as bonded to O within 2.65, 2.35 and 2.5 Å, and to H within 2.45, 2.2 and 2.25. A bond to O is broken or made if it passes that by 0.15 Å on both sides. Coordinates are in Å from the O, the vacant site, the H or the middle of two H.", "film's_making": "The film is modelled by 8 cubic, periodic and stoichiometric cells of 168 atoms, with no surface and no hydrogen of their own. A learned potential cooled each from a melt, at 10 K/ps from 1,900 to 700 K, at no pressure. r²SCAN relaxed the cells to zero pressure, though a cube keeps a shear stress of about 1 GPa, and aged them: it put a vacancy (neutral, and +2) or a proton at each O, or a hydride beside each metal atom, relaxed, undid that and relaxed again, and kept any form that was over 0.04 eV lower with no O–O or metal–metal bond. A wider search can still find lower ones. A sputtered or ALD film isn't made so, and its structure may differ.", "known_errors": "At 34 sites r²SCAN's search was repeated with twice the effort and another seed. Of their 60 forms, 49 kept their energy within 0.05 eV. Seven came out lower, by up to 0.4 eV (about 30% of r²SCAN's gap), and four higher, by up to 0.75. Forms in five compositions were relaxed again in cells eight times as large, in r²SCAN at the lower cutoff and with no new search. Some bare vacancies then gave their electrons to the band, and fell by 0.4 to 1.5 eV (30% of r²SCAN's gap or more), so the small cell can hold forms that a film wouldn't. They were all three neutral ones whose filled level lay within 0.3 eV of the conduction edge, three of 13 from there to 0.7, and seven of nine at +1 within 0.6, but none of 13 deeper forms. With electrons kept at the defect, 39 levels moved by 0.05 eV (root mean square; 4% of that gap), and 81 formation energies by 0.06, but 20 others, in which more than five atoms move over 0.5 Å, by 0.18 (15%). At the same structures, 16 r²SCAN levels differed in VASP by 0.04 eV, and 40 formation energies by 0.07 (root mean squares; 3 and 5% of the gap). From each method's conduction edge, 29 levels lay on average 0.57 eV higher in r²SCAN than in the RPA with G₀W₀'s edge, and 0.40 higher in HSE06 (19 and 14% of G₀W₀'s gap). DD-PBE0's and HISS's differed from the RPA's by 2 and 5% of it (root mean squares), though their gaps are 17% wider. Those tests were made before starts that rearrange the film were added at −1. With about twice the starts, that form's energy then stayed within 0.05 eV at 11 of 16 sites, fell at two, by up to 0.7 eV (about half of r²SCAN's gap), and rose at three, by up to 0.5. In cells eight times as large, 20 forms with two electrons trapped beside one H were relaxed again too. Five of the nine whose filled level lay over r²SCAN's conduction edge or within 0.3 eV of it gave them to the band, but none of 11 deeper ones. With their electrons kept, their levels moved by 0.05 eV (root mean square; 3% of r²SCAN's gap). ", "lab_check": "We found no measured thermodynamic level or formation energy of this defect in an amorphous film, so those and their trends with composition are unchecked. In crystalline ZnO, r²SCAN makes H on an O site a shallow donor, as is observed. Five of hydrogen's harmonic wavenumbers in crystalline ZnO and In₂O₃ were 5.3% from measured ones in r²SCAN (root mean square, with the stretches' anharmonicity taken out), which just misses our bar of 5%. This defect's two were 8% low and 5% high. HSE06's gap of amorphous InGaZnO₄ is 21% under measured ones, and DD-PBE0's and HISS's are 8 to 9% over.", "cell": {"atoms": "Ga48 Zn24 O96", "side_Å": 12.77, "film's_density_g/cm³": 5.08}, "site": "cell 2, site 126 (Ga2Zn2), an O that was chosen at random, apart from its cell's others", "that_O_in_the_perfect_film": {"its_metals_(and_how_many_O_each_has)": "Ga at 1.83 Å (4 O), Ga at 1.90 Å (4 O), Zn at 2.02 Å (4 O), Zn at 2.49 Å (5 O)", "Bader_charge_e": -1.32, "electron's_potential_energy_over_the_mean_at_O_eV": -0.07, "atoms_within_3.5_Å_xyz": "O 0.00 0.00 0.00; Ga -0.68 -1.63 -0.48; Ga -0.81 1.63 0.53; Zn 1.51 -0.39 1.28; Zn 1.69 0.36 -1.79; O 0.39 1.94 1.95; O 2.75 -0.44 -0.32; O -2.03 -1.92 0.80; O 0.63 -2.84 0.01; O -0.52 2.75 -0.85; O -2.54 1.10 1.02; O 0.21 0.59 -2.97; O 0.64 -1.59 2.63; O -1.48 -2.10 -2.04; Ga -2.87 -0.56 1.72"}, "cell's_gap_eV": {"r²SCAN": 1.55, "HSE06": 2.74, "DD-PBE0": 4.08, "HISS": 3.7, "HSE06, relaxed": 2.79}, "calculated_static_permittivity_in_the_correction": 10.4, "charges": [{"charge": "+1", "starting_structures": "26", "hydrogen_is": "H on metal", "hydrogen": [{"nearest_O_Å": 2.663, "its_metals": "Ga at 1.57 Å (3 O)", "Bader_charge_e": -0.41}], "from_the_chosen_site_Å": 0.48, "film's_change": {"furthest_move": "O by 0.59 Å", "move_over_0.5_Å": "1 O and 1 Ga", "bonds_broken": "1 Ga–O", "bonds_made": "1 Zn–O"}, "atoms_within_3.5_Å_xyz": "H 0.00 0.00 0.00; Ga -0.35 -1.51 -0.19; Ga -0.63 2.10 1.03; Zn 1.73 -0.14 1.89; Zn 2.12 0.42 -1.50; O 2.65 -0.05 0.24; O -1.68 -1.82 1.13; O -0.16 2.70 -0.58; O -2.23 1.18 1.38; O 0.68 0.59 -2.74; O 0.92 -2.75 0.31; O -1.14 -2.08 -1.74; O 0.76 1.85 2.25; Zn -0.76 -0.53 -3.06; Ga -2.55 -0.50 2.05; O 0.86 -1.48 2.96", "H's_wavenumbers_cm⁻¹": [1863, 687, 568], "formation_energy_eV": {"r²SCAN": 3.68, "HSE06": 3.8, "DD-PBE0": 4.4, "HISS": 4.38, "HSE06, relaxed": 3.83}, "of_which_the_images'_correction_in_r²SCAN_eV": 0.13, "a_lower_form_one_hop_away": {"hop": "from H on metal to a hydroxyl", "barrier_in_r²SCAN_eV": 1.08, "formation_energy_eV": {"r²SCAN": 3.25, "HSE06": 3.31, "DD-PBE0": 3.99, "HISS": 4.1, "HSE06, relaxed": 3.34}}, "to_add_for_a_free_energy_eV": {"note": "Those two gases can't be in equilibrium together. In H₂, water sets a far lower potential for O, which wasn't calculated."}}, {"charge": "0", "starting_structures": "11, of which 4 gave electrons to the conduction band and 1 trapped their charge elsewhere in the film", "hydrogen_is": "H on metal", "hydrogen": [{"nearest_O_Å": 2.462, "its_metals": "Zn at 1.71 Å (3 O), Ga at 1.84 Å (3 O)", "Bader_charge_e": -0.46}], "trapped_electrons": {"of_the_highest_filled_level": "Ga with 3 O has 33% (and gains 0.62 e), Zn with 4 O has 8% (and gains 0.07 e)", "closest_of_those_metals": "Ga–Zn at 3.40 Å, against 3.32 in the perfect film"}, "from_the_chosen_site_Å": 0.77, "film's_change": {"furthest_move": "O by 2.96 Å", "move_over_0.5_Å": "3 O and 2 Zn", "bonds_broken": "2 Ga–O and 3 Zn–O", "bonds_made": "2 Ga–O and 5 Zn–O"}, "trapped_electrons'_Kohn–Sham_level_eV": {"r²SCAN": -0.57, "HSE06": -1.19, "DD-PBE0": -2.35, "HISS": -1.78, "HSE06, relaxed": -1.22}, "formation_energy_eV": {"r²SCAN": 5.39, "HSE06": 5.42, "DD-PBE0": 5.61, "HISS": 6.06, "HSE06, relaxed": 5.41}}, {"charge": "−1", "starting_structures": "62, of which 26 gave electrons to the conduction band, 4 trapped their charge elsewhere in the film and 6 went to another place or bonding", "hydrogen_is": "H on metal", "hydrogen": [{"nearest_O_Å": 2.482, "its_metals": "Zn at 1.69 Å (3 O), Ga at 1.75 Å (4 O)", "Bader_charge_e": -0.49}], "trapped_electrons": {"of_the_highest_filled_level": "Ga with 3 O has 24% (and gains 0.76 e), Zn with 3 O has 19% (and gains 0.45 e)", "closest_of_those_metals": "Ga–Zn at 2.54 Å, against 3.36 in the perfect film"}, "from_the_chosen_site_Å": 1.13, "film's_change": {"furthest_move": "O by 2.07 Å", "move_over_0.5_Å": "3 O, 3 Zn and 1 Ga", "bonds_broken": "2 Zn–O", "bonds_made": "1 Ga–O and 1 Zn–O"}, "atoms_within_3.5_Å_xyz": "H 0.00 0.00 0.00; Zn 1.50 -0.68 0.40; Ga -0.81 1.55 -0.04; O 0.51 2.15 1.14; O -2.53 0.73 0.07; O 0.76 -2.06 1.59; Ga -0.45 -1.85 -1.94; O -0.44 2.08 -1.76; O -1.81 -2.16 -0.44; Ga -2.77 -0.99 0.60; Zn 1.38 -0.26 -2.68; O 2.69 -0.84 -1.20; O 2.91 0.55 1.16; Ga 2.27 2.31 0.82; Ga -0.48 -1.76 2.98", "H's_wavenumbers_cm⁻¹": [1558, 952, 626], "trapped_electrons'_Kohn–Sham_level_eV": {"r²SCAN": -0.98, "HSE06": -1.7, "DD-PBE0": -2.87, "HISS": -2.29, "HSE06, relaxed": -1.68}, "formation_energy_eV": {"r²SCAN": 4.66, "HSE06": 4.36, "DD-PBE0": 3.98, "HISS": 4.52, "HSE06, relaxed": 4.32}, "of_which_the_images'_correction_in_r²SCAN_eV": 0.08, "to_add_for_a_free_energy_eV": {"note": "Those two gases can't be in equilibrium together. In H₂, water sets a far lower potential for O, which wasn't calculated."}}], "level_(+1/−1)_from_the_conduction_edge_eV": {"r²SCAN": 0.49, "HSE06": 0.28, "DD-PBE0": -0.21, "HISS": 0.07, "HSE06, relaxed": 0.25}, "that_level_with_the_lower_forms_one_hop_away_eV": {"r²SCAN": 0.71, "HSE06": 0.52, "DD-PBE0": -0.01, "HISS": 0.21, "HSE06, relaxed": 0.49}, "stable_charge_at_the_conduction_edge,_before_any_hop": {"r²SCAN": "+1", "HSE06": "+1", "DD-PBE0": "−1", "HISS": "+1", "HSE06, relaxed": "+1"}, "those_methods_agree_on_it": false, "formation_energy_of_this_site's_vacancy_with_no_H,_before_any_settling_elsewhere,_by_charge_eV": {"+2": {"r²SCAN": 4.33, "HSE06": 4.76, "DD-PBE0": 5.98, "HISS": 5.86, "HSE06, relaxed": 4.8}, "0": {"r²SCAN": 3.94, "HSE06": 3.79, "DD-PBE0": 3.94, "HISS": 4.22, "HSE06, relaxed": 3.79}}, "energy_of_filling_it_from_H₂,_for_each_H,_with_electrons_at_the_conduction_edge_eV": {"from charge 0 to +1": {"r²SCAN": -0.26, "HSE06": 0.01, "DD-PBE0": 0.47, "HISS": 0.16, "HSE06, relaxed": 0.04}, "from charge +2 to +1": {"r²SCAN": -0.66, "HSE06": -0.96, "DD-PBE0": -1.57, "HISS": -1.48, "HSE06, relaxed": -0.98}}, "notes": ["At charge 0, in r²SCAN, the highest filled level lies over the conduction edge or within 0.6 eV of it, so in a larger cell the band may take its electrons.", "At charge −1, a start whose charge was trapped further off, and so doesn't count as this defect's, lay 0.4 eV lower in the search.", "At charge −1, a start in which the vacancy or its H went to another place or bonding lay 0.2 eV lower in the search.", "At charge −1, the film doesn't go back once the defect is undone, but in r²SCAN stays 0.11 eV over where it began."], "note_on_the_runs": "A run of rough relaxations has up to four, with the time of all and the steps of the longest.", "run_times": ["rough r²SCAN relaxations of a search, in our DFT code, 52 runs (168 atoms): 57 to 2,266 s each on 4 vCPUs (AMD EPYC, Intel Xeon).", "relaxations with a learned potential, and not DFT, 2 runs (168 atoms): 7 to 8 s each on one shared H100.", "r²SCAN relaxation and single point, in our DFT code, 5 runs (168 atoms): 152 to 370 s each on 8 vCPUs (AMD EPYC, Intel Xeon).", "single points in HSE06, DD-PBE0, HISS, with the search for lower states, in our DFT code, 3 runs (168 atoms): 37 to 102 s each on one H100.", "HSE06 relaxation and single point, in our DFT code, 3 runs (168 atoms): 21 to 43 s each on one H100.", "r²SCAN force constants by finite differences, in our DFT code, 3 runs (168 atoms): 141 to 201 s each on 8 vCPUs (AMD EPYC).", "the molecule O₂ in each method, in our DFT code (2 atoms): 43 s on one H200.", "the molecule H₂ in each method, in our DFT code (2 atoms): 56 s on one H200.", "single points in HSE06, DD-PBE0, HISS, with the search for lower states, in our DFT code (168 atoms): 1,977 s on 16 vCPUs (Intel Xeon).", "HSE06 relaxation and single point, in our DFT code (168 atoms): 327 s on 16 vCPUs (AMD EPYC).", "single points in r²SCAN, HSE06, DD-PBE0, HISS, with the search for lower states, in our DFT code (168 atoms): 2,506 s on 32 vCPUs (AMD EPYC).", "single points in HSE06, with the search for lower states, in our DFT code (168 atoms): 42 s on one H100."]}